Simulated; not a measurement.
{"formula": "LaSiB", "space_group": "P-6m2", "property": "relaxed structure and formation energy", "method": {"name": "r²SCAN", "program": "dft", "known_error": "On alloys and other crystals with few anions or none in our tests, it missed measured formation enthalpies by 0.05 eV per atom and volumes by 1.5% on average. Its competing phases and elements may have used any of our builds. Put on one zero, their energies agreed within 0.13 meV per atom in nine of ten, but about one magnetic run in fifty ended in another state."}, "notes": ["A learned potential took the relaxation's first steps, and DFT finished it. No distortion of lower symmetry was looked for, except any that an order of spins or orbitals brings, so the crystal may be unstable against one.", "The hull is built from a list of measured and predicted phases of these elements, in the same method. Most of those were relaxed by a learned potential and then loosely by DFT, which in a few left the potential's cell as it was.", "The states at the Fermi level are averaged over about 0.1 eV.", "Our list of phases has no other structure of this formula, so none was compared."], "values": {"formation_energy_eV_per_atom": -0.627, "energy_above_hull_meV_per_atom": 101, "cohesive_energy_eV_per_atom": 5.56, "band_gap_eV": 0.0, "states_at_fermi_level_per_eV_per_atom": 0.2, "unenhanced_sommerfeld_coefficient_mJ_per_K2_per_mol_of_atoms": 0.47, "density_g_per_cm3": 5.65, "volume_Å3_per_atom": 17.41, "magnetic_order": "none", "dimensions_of_bonding": 3, "is_polar": false, "nearest_neighbours_Å": {"Si–B": 2.08, "La–Si": 3.11}, "neighbours": {"La": "6 Si at 3.11 Å, 6 B at 3.11 Å and 6 La at 3.61 Å [distorted LaB₆ trigonal prism]", "Si": "3 B at 2.08 Å and 6 La at 3.11 Å [SiB₃ trigonal plane]", "B": "3 Si at 2.08 Å and 6 La at 3.11 Å [BSi₃La₆ tricapped trigonal prism]"}, "shortest_distances_of_other_pairs_Å": {"Si–Si": 3.61}, "lowest_mixture_of_other_formulas": [{"formula": "LaB6", "space_group": "Pm-3m", "share_of_atoms": 0.389, "formation_energy_eV_per_atom": -0.628, "structure_is_from": "the Materials Project"}, {"formula": "La3Si4", "space_group": "Immm", "share_of_atoms": 0.389, "formation_energy_eV_per_atom": -0.783, "structure_is_from": "Alexandria"}, {"formula": "LaSi", "space_group": "Cmcm", "share_of_atoms": 0.222, "formation_energy_eV_per_atom": -0.809, "structure_is_from": "the Materials Project"}], "energy_above_that_mixture_meV_per_atom": 101}, "structure": {"cell": {"a": 3.61, "c": 4.629}, "sites": [["La", "1a", 0, 0, 0], ["Si", "1d", "1/3", "2/3", 0.5], ["B", "1f", "2/3", "1/3", 0.5]], "relaxed_in": "r²SCAN", "before_relaxation": {"source": "a calculated one from the Alexandria database", "space_group": "P-6m2", "cell": {"a": 3.616, "c": 4.59}, "sites": [["La", "1a", 0, 0, 0], ["Si", "1d", "1/3", "2/3", 0.5], ["B", "1f", "2/3", "1/3", 0.5]]}}, "notes_on_the_results": {"notes": ["The formation energy is relative to double hcp La, diamond Si and α-rhombohedral B.", "No lower state came from starting with parallel spins.", "Its electrons could fill whole bands, but these overlap the next by at least 1.19 eV."]}, "run_times": {"relaxation_and_ground_state": ["The learned potential PET-MAD, first guess at the structure, which DFT may not use (3 atoms): 11 s on 4 vCPUs (AMD EPYC).", "r²SCAN single point, 4 runs (3 atoms): from 6 s to 11 s (both of those: 800 k-points, spin-polarised, light settings) on 4 vCPUs (Intel Xeon), summing to 32 s.", "r²SCAN relaxation, 2 runs (3 atoms): 18 s (968 k-points, 5 steps) and 21 s (4,536 k-points, 4 steps) on 4 vCPUs (Intel Xeon).", "r²SCAN single point with band energies (3 atoms, 1,089 k-points, bands at 296 k-points): 9 s on 4 vCPUs (Intel Xeon).", "Together these used 6.1 vCPU-minutes."]}}